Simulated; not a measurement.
{"formula": "BaTiO3", "space_group": "C2/m", "property": "Bader charges", "method": {"name": "r²SCAN, with Bader's analysis of the density", "program": "our DFT code", "known_error": "In our tests on over 100 crystals, our DFT code's and VASP's mean charges of an element differed by 0.01 e in the median, and by about 0.3 e at most, in perchlorates, where our DFT code's match a calculation with all the electrons."}, "notes": ["Sites are numbered by element in the order of the structure's list, and are given only where an element's atoms differ by 0.05 e or more.", "A Bader charge is not an oxidation state: in a salt it's usually smaller, and in an alloy it also counts how the atoms share the space.", "Our own script averages the atoms' charges, and gives any maximum of the density on a bond between two like atoms of a non-metal or metalloid to those atoms.", "The remaining notes are on the crystal's structure and ground state.", "The crystal lies 118 meV per atom above another structure of this formula, a measured one (COD 9016624) in space group R3m.", "In a wide-gap oxide of Ti, V, Nb, Ta, Mo or W, the gap in r²SCAN is typically 0 to 15% below the measured edge of absorption, by our tests."], "values": {"mean_charges_e": {"Ba": 1.61, "Ti": 2.24, "O": -1.28}, "charges_of_unlike_sites_e": {"O1": -1.32, "O2": -1.27, "O3": -1.26}, "mean_basin_volumes_Å3": {"Ba": 25.4, "Ti": 7.8, "O": 16.3}}, "structure": {"cell": {"a": 14.246, "b": 3.836, "c": 6.575, "beta": 113.73}, "sites": [["Ba", "4i", 0.105, 0, 0.2774], ["Ti", "4i", 0.3335, 0, 0.1622], ["O", "4i", 0.1906, 0, 0.9263], ["O", "4i", 0.3232, 0, 0.4232], ["O", "4i", 0.4593, 0, 0.1662]], "relaxed_in": "r²SCAN", "starting_structure": "a calculated one from the Alexandria database"}, "ground_state": {"method": "r²SCAN", "program": "our DFT code", "energy_above_hull_meV_per_atom": 118, "magnetic_order": "none"}, "run_times": {"this_property": ["Our DFT code, r²SCAN single point with Bader charges (10 atoms, 240 k-points): 31 s on 4 vCPUs (Intel Xeon)."]}}